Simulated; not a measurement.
{"formula": "AgPd(SO4)2", "space_group": "C2/m", "property": "Bader charges", "method": {"name": "r²SCAN, with Bader's analysis of the density", "program": "our DFT code", "known_error": "In our tests on over 100 crystals, our DFT code's and VASP's mean charges of an element differed by 0.01 e in the median, and by about 0.3 e at most, in perchlorates, where our DFT code's match a calculation with all the electrons."}, "notes": ["Sites are numbered by element in the order of the structure's list, and are given only where an element's atoms differ by 0.05 e or more.", "A Bader charge is not an oxidation state: in a salt it's usually smaller, and in an alloy it also counts how the atoms share the space.", "Our own script averages the atoms' charges, and gives any maximum of the density on a bond between two like atoms of a non-metal or metalloid to those atoms.", "The remaining notes are on the crystal's structure and ground state.", "r²SCAN can choose the wrong magnetic order, or give one to a crystal that really has none."], "caution": "The crystal's structure or ground state is in some doubt; see the notes after the results.", "structure": {"cell": {"a": 8.281, "b": 5.158, "c": 7.241, "beta": 88.09}, "sites": [["Ag", "2a", 0, 0, 0], ["Pd", "2c", 0, 0, 0.5], ["S", "4i", 0.3614, 0, 0.7185], ["O", "4i", 0.2643, 0, 0.5548], ["O", "4i", 0.2767, 0, 0.8966], ["O", "8j", 0.0286, 0.2629, 0.2872]], "relaxed_in": "r²SCAN", "starting_structure": "a calculated one, made by putting other elements into a structure from the Materials Project or the Crystallography Open Database and relaxing it with the learned potential PET-OMat"}, "values": {"mean_charges_e": {"Ag": 0.89, "Pd": 1.42, "S": 4.03, "O": -1.3}, "charges_of_unlike_sites_e": {"O1": -1.35, "O2": -1.35, "O3": -1.24}, "mean_basin_volumes_Å3": {"Ag": 18.7, "Pd": 12.7, "S": 3.7, "O": 14.2}}, "ground_state": {"method": "r²SCAN", "program": "our DFT code", "energy_above_hull_meV_per_atom": 0, "magnetic_order": "antiferromagnetic"}, "notes_on_the_results": {"notes": ["The remaining notes are on the crystal's structure and ground state.", "Without a U, the gap in r²SCAN of a compound with moments on an open d shell can be several times too narrow."]}, "run_times": {"this_property": ["Our DFT code, r²SCAN single point with Bader charges (24 atoms, 288 k-points, spin-polarised): 82 s on 16 vCPUs (AMD EPYC)."]}}